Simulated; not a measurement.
{"formula": "Mg2GeSe4", "space_group": "Pnma", "property": "point defect", "of": {"defect": "Ge on Se's site", "site": ["Se", "8d", 0.168, 0.5157, 0.2458]}, "method": {"name": "HSE06 supercell at one k-point, with the atoms held where r²SCAN left them after a search in PBEsol, and corrected for its size", "program": "VASP 6.6.1, with our DFT code for the band gap and the permittivities, and pydefect 0.10.1 for the correction", "known_error": "This sort of defect wasn't checked systematically, but donors' levels deeper than 0.1 eV were 0.3 eV from measured ones on average, and anion vacancies' 0.5 eV."}, "notes": ["Each charge's spin was chosen at a k-point that splits degenerate levels, and in PBEsol unless another came close there, so a higher one may be the true one. Only the nearest neighbours are listed, so longer bonds may be left out.", "The remaining notes are on the crystal's structure and ground state.", "The gap in r²SCAN is typically 20 to 30% too narrow, by our tests."], "caution": "Some of these results are doubtful; see the notes after them.", "structure": {"cell": {"a": 13.503, "b": 7.856, "c": 6.341}, "sites": [["Mg", "4a", 0, 0, 0], ["Mg", "4c", 0.2312, 0.25, 0.4968], ["Ge", "4c", 0.4116, 0.25, 0.9108], ["Se", "4c", 0.0709, 0.25, 0.748], ["Se", "4c", 0.4073, 0.25, 0.2787], ["Se", "8d", 0.168, 0.5157, 0.2458]], "relaxed_in": "r²SCAN", "starting_structure": "a calculated one from the Materials Project"}, "values": {"host_band_gap_eV": 2.43, "stable_charges": [3, 2, 0, -1, -2], "transition_levels": [{"charges": "+3/+2", "above_valence_band_eV": 0.14, "below_conduction_band_eV": 2.29}, {"charges": "+2/0", "above_valence_band_eV": 1.22, "below_conduction_band_eV": 1.21}, {"charges": "0/-1", "above_valence_band_eV": 1.96, "below_conduction_band_eV": 0.46}, {"charges": "-1/-2", "above_valence_band_eV": 2.12, "below_conduction_band_eV": 0.31}]}, "ground_state": {"method": "r²SCAN", "program": "our DFT code", "energy_above_hull_meV_per_atom": 0, "magnetic_order": "none"}, "notes_on_the_results": {"notes": ["Charges from +4 to −2 were calculated, in a supercell of 56 atoms whose images lie 10.1 Å apart. There, at one mean-value k-point, away from Γ, VASP relaxed 28 defect structures with PBEsol, and then, with r²SCAN, the best at each charge that the defect held. A relaxation stops, often at its first step in the second functional, once it is predicted to gain under 4 meV more in the first or 8 meV in the second, and that gain is counted. One that runs out of steps may have up to 50 meV left. The size correction (after Kumagai and Oba) uses a static permittivity of 9.8 to 11.5 by axis. Of three sites it is on the one that is lowest at a charge of −2, by 0.37 and 0.45 eV in PBEsol. Its other charges were started only there, and on another site its levels may differ.", "VASP then ran HSE06 on seven of the defect's structures and on the perfect cell, with the atoms held. Those are the states that were stable in r²SCAN or might become so, and the hybrid hasn't tested any other charge. The valence-band top is the perfect cell's highest level, moved by r²SCAN's step from its k-point to the true top, and the gap of 2.4 eV is HSE06's by our DFT code.", "As the Fermi level rises through the gap, the defect's charge goes from +3 to +2, then 0, then −1, then −2. (+3/+2) lies 0.14 eV above the valence-band top and 2.29 eV below the conduction-band bottom. (+2/0) lies 1.22 eV above the valence-band top and 1.21 eV below the conduction-band bottom. It takes more than one electron at once (negative U), and there the charge +1 lies 0.35 eV higher. (0/−1) lies 1.96 eV above the valence-band top and 0.46 eV below the conduction-band bottom. (−1/−2) lies 2.12 eV above the valence-band top and 0.31 eV below the conduction-band bottom.", "Counting from the valence-band top, the study from r²SCAN's energies, in the same gap, has (+3/+2) at 0.18 eV; (+2/0) at 1.18 eV; (0/−1) at 1.95 eV; (−1/−2) at 2.13 eV.", "At a charge of −2, it has 1 Ge at 2.42 Å, 1 Se at 2.63 Å and 2 Mg at 2.74 to 2.78 Å, where Se had 1 Ge at 2.38 Å and 3 Mg at 2.76 to 2.78 Å (of which 1 Mg is now 3.42 Å away), and lies 0.5 Å off the site, and one Se atom has moved 0.9 Å towards the defect's site. At a charge of −1, with one unpaired electron and 55% of the atoms' spin on one Ge, it has 1 Ge at 2.46 Å, 1 Se at 2.50 Å and 2 Mg at 2.80 to 2.96 Å, where Se had 1 Ge at 2.38 Å and 3 Mg at 2.76 to 2.78 Å (of which 1 Mg is now 3.63 Å away), and lies 0.6 Å off the site, and one Se atom has moved 0.9 Å towards the defect's site. At a charge of 0, with two unpaired electrons and 64% of the atoms' spin on one Ge, it has 1 Ge at 2.46 Å and 3 Mg at 2.81 to 3.01 Å, where Se had 1 Ge at 2.38 Å and 3 Mg at 2.76 to 2.78 Å. At a charge of +2, it has 3 Se at 2.51 to 2.59 Å, where Se had 1 Ge at 2.38 Å and 3 Mg at 2.76 to 2.78 Å (of which 3 Mg are now 3.26 to 4.01 Å away and 1 Ge is now 3.56 Å away), and lies 1.9 Å off the site, and one Mg atom has moved 1.1 Å away from the defect's site. At a charge of +3, with one unpaired electron and 68% of the atoms' spin on one Ge and two Se, it has 3 Se at 2.49 to 2.56 Å, where Se had 1 Ge at 2.38 Å and 3 Mg at 2.76 to 2.78 Å (of which 3 Mg are now 3.25 to 4.07 Å away and 1 Ge is now 3.82 Å away), and lies 1.9 Å off the site, and one Mg atom has moved 1.2 Å away from the defect's site.", "That near the valence-band top, and at so high a charge, (+3/+2) may not lie in the gap at all, given the error of the correction for the cell's size.", "The charge −1 is stable by only 0.08 eV, which is within this method's error, so it may not be stable at all. HSE06 often makes so wide a gap too narrow, by a few tenths of an eV or, in the widest, by over 2 eV, so levels may lie further from one edge or both than is given, and one just inside the true gap may be missed.", "The remaining notes are on the crystal's structure and ground state.", "Learned potentials relaxed some other structures of this formula and put them higher, and DFT didn't calculate them, so one may still be lower."]}, "run_times": {"this_property": ["Our DFT code, r²SCAN single point (28 atoms, 18 k-points): 24 s on 4 vCPUs (AMD EPYC).", "Our DFT code, HSE06 single point with band energies (28 atoms, 18 k-points, bands at 1 k-point): 2.7 min on 32 vCPUs (AMD EPYC).", "Our DFT code, r²SCAN single point with band energies (28 atoms, 32 k-points, bands at 4 k-points): 13 s on 16 vCPUs (AMD EPYC).", "Our DFT code, r²SCAN DFPT Γ-point phonons, permittivity and Born charges with their ground state (28 atoms, 24 k-points, further k-points of its own for the field's response): 5.5 min on 16 vCPUs (AMD EPYC).", "pydefect, finite-size charge corrections, 34 runs: 2 to 3 s each on 4 vCPUs (AMD EPYC), summing to 86 s.", "Its runs, timed or not, include those on the perfect crystal, and the semilocal search for the defect's structures."]}}